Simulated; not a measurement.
{"formula": "Ti3NbN4", "space_group": "Pm-3m", "property": "dilute substitutional solute", "of": {"solute": "Sr"}, "method": {"name": "r²SCAN supercell, relaxed in a fixed cell and corrected for its strain", "program": "dft", "known_error": "In pure non-magnetic metals, plain r²SCAN missed 22 measured heats of solution by 0.13 eV on average and up to 0.5, 32 changes of volume by 0.6 Å³ and up to 3.8, with transition metals' the worst, and 18 bindings with a vacancy by 0.07 eV and up to 0.2, and all three heats at saturation were 0.3 to 0.7 eV too high; no compound was checked."}, "notes": ["One atom of Sr took the place of one of Ti or Nb or N in a supercell of 72 atoms that repeats every 9.6 Å, and the atoms were relaxed in the fixed cell. Each of four unlike sites was calculated.", "No site between the atoms was calculated. Each relaxation kept its starting symmetry, so a lower form with less would have been missed. Zero-point motion and the entropy of vibrations are left out.", "An element's sites are numbered in the order in which the structure lists them."], "caution": "Some of these results are doubtful; see the notes after them.", "values": {"replaces": "Ti", "heat_of_solution_from_its_element_eV": 1.29, "chemical_potential_of_the_replaced_atom_for_that_heat_from_its_element_eV": -2.86, "heat_of_solution_at_saturation_eV": 2.81, "change_of_volume_Å3_per_solute_atom": 11.8}, "structure": {"cell": {"a": 4.285}, "sites": [["Ti", "3c", 0, 0.5, 0.5], ["Nb", "1a", 0, 0, 0], ["N", "1b", 0.5, 0.5, 0.5], ["N", "3d", 0.5, 0, 0]], "relaxed_in": "r²SCAN", "starting_structure": "an ordered model of a disordered alloy, made by putting other elements into a structure from the Materials Project or the Crystallography Open Database and relaxing it with the learned potential PET-OMat"}, "ground_state": {"method": "r²SCAN", "program": "dft", "energy_above_hull_meV_per_atom": 61, "magnetic_order": "none"}, "notes_on_the_results": {"notes": ["Its heat of solution on Ti is 1.29 eV, counted from fcc Sr (space group Fm-3m, ferromagnetic in r²SCAN, unlike the real metal; the moments lower it by about 8 meV per atom). That is for the growth of the host that favours the solute most, with a chemical potential, counted from the element at 0 K, of −2.86 eV for Ti, in equilibrium with N₂ gas at 1000 K and 1 bar and solid NbN (structure by analogy). It would be 1.53 eV on Nb, 11.19 eV on N1 and 12.50 eV on N2, in the growth that favours each. So those differences aren't site preferences. In a growth in which the host is poorest in Ti, the Sr prefers the site of Ti to that of Nb by 0.24 eV. In a growth in which the host is poorest in Nb, the Sr prefers the site of Ti to that of Nb by 0.24 eV. In a growth in which the host is poorest in N, the Sr prefers the site of Ti to that of Nb by 0.24 eV. At saturation the heat on Ti is 2.81 eV, with chemical potentials, counted from the elements at 0 K, of −1.52 eV for Sr and −2.86 eV for Ti, in equilibrium with solid NbN (structure by analogy) and solid SrTiN₂ from the Materials Project. That heat depends on how stable solid NbN really is, for which only a predicted structure was used. The higher that is, the less dissolves. The host lies 61 meV per atom above its competing phases, which set the chemical potentials. Its own atoms' are on average that much higher, and one element's may be several times that, which would shift the heats.", "Relaxing moves the nearest atoms: 6 N by 0.19 Å outwards on average. By the cell's stress and the host's bulk modulus, each atom of Sr would swell the crystal by 11.8 Å³, or 120% of a mean atom's volume. For the fixed cell's strain, 0.12 eV has been taken off its energy there. For so large a misfit, larger cells changed the heats by up to 0.2 eV in our tests. No moment was put on the solute."]}, "run_times": {"this_property": ["Choice of a supercell: 3 s on 16 vCPUs (Intel Xeon).", "r²SCAN single point, 11 runs: from 18 s (8 atoms, 1,944 k-points) to 3.3 min (72 atoms, 6×6×6 k-mesh) on 16 vCPUs (AMD EPYC), summing to 12 min.", "r²SCAN relaxation in a fixed cell, 8 runs (72 atoms, 3×3×3 k-mesh): from 23 s (5 steps) to 1.7 min (9 steps) on 16 vCPUs (AMD EPYC), summing to 6.0 min.", "Together these used 4.9 vCPU-hours.", "Its runs, timed or not, include those on the perfect crystal, but not any shared ones behind its elements' energies and its competing phases."]}}